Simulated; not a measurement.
{"formula": "Ti2CoIr9", "space_group": "P4/mmm", "property": "Bader charges", "method": {"name": "r²SCAN, with Bader's analysis of the density", "program": "our DFT code", "known_error": "In our tests on over 100 crystals, our DFT code's and VASP's mean charges of an element differed by 0.01 e in the median, and by about 0.3 e at most, in perchlorates, where our DFT code's match a calculation with all the electrons."}, "notes": ["Sites are numbered by element in the order of the structure's list, and are given only where an element's atoms differ by 0.05 e or more.", "A Bader charge is not an oxidation state: in a salt it's usually smaller, and in an alloy it also counts how the atoms share the space.", "Our own script averages the atoms' charges, and gives any maximum of the density on a bond between two like atoms of a non-metal or metalloid to those atoms.", "Electrons between the atoms, as in an electride, count as an atom's unless the density has a maximum there.", "The values leave out spin–orbit coupling.", "The remaining notes are on the crystal's structure and ground state.", "r²SCAN puts the magnetic metals Cr, Fe and Co too low in energy beside many of their compounds, so one that has been made can seem unstable, most of all where that element is among its competing phases.", "r²SCAN can give a metal moments that are too large, or that the real one lacks, and can choose the wrong order."], "values": {"mean_charges_e": {"Ti": 1.64, "Co": 0.65, "Ir": -0.44}, "charges_of_unlike_sites_e": {"Ir1": -0.25, "Ir2": -0.53, "Ir3": -0.53, "Ir4": -0.39}, "mean_basin_volumes_Å3": {"Ti": 8.2, "Co": 9.3, "Ir": 15.9}}, "structure": {"cell": {"a": 3.83, "c": 11.492}, "sites": [["Ti", "2g", 0, 0, 0.3319], ["Co", "1a", 0, 0, 0], ["Ir", "1c", 0.5, 0.5, 0], ["Ir", "2e", 0, 0.5, 0.5], ["Ir", "2h", 0.5, 0.5, 0.3322], ["Ir", "4i", 0, 0.5, 0.1632]], "relaxed_in": "r²SCAN", "starting_structure": "a calculated one from the Alexandria database"}, "ground_state": {"method": "r²SCAN", "program": "our DFT code", "energy_above_hull_meV_per_atom": 27, "magnetic_order": "antiferromagnetic"}, "run_times": {"this_property": ["Our DFT code, r²SCAN single point with Bader charges (24 atoms, 243 k-points, spin-polarised): 55 s on 16 vCPUs (AMD EPYC)."]}}